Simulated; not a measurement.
{"formula": "Na2Ag2CuCl6", "space_group": "C2/m", "property": "band gap", "method": {"name": "HSE06, without phonons or spin–orbit coupling", "program": "dft", "known_error": "In our tests on 44 magnetic insulators of 3d metals, HSE06 missed the measured gap, mostly an edge of absorption, by 0.7 eV on average, and was usually too wide."}, "notes": ["Whether the gap is direct is judged in the zone of the magnetic cell, which is twice as large as the crystal's primitive cell and folds its bands.", "The remaining notes are on the crystal's structure and ground state.", "r²SCAN binds monovalent Cu in halides too weakly against divalent Cu and the metal, by 0.3 to 0.5 eV for each Cu atom in our tests against measurement. So it makes the real CuCl, CuBr and CuI unstable, and halides with less Cu too stable.", "r²SCAN can choose the wrong magnetic order, or give one to a crystal that really has none."], "values": {"band_gap_eV": 1.7, "gap_type": "indirect, but nearly direct", "least_direct_gap_eV": 1.73, "sizes_of_the_largest_moments_within_atomic_spheres_μB": {"Cu": 0.68}}, "structure": {"cell": {"a": 6.742, "b": 11.632, "c": 6.571, "beta": 108.09}, "sites": [["Na", "4g", 0, 0.3341, 0], ["Ag", "4h", 0, 0.1816, 0.5], ["Cu", "2a", 0, 0, 0], ["Cl", "4i", 0.2095, 0, 0.7907], ["Cl", "8j", 0.23, 0.1591, 0.2449]], "relaxed_in": "r²SCAN", "starting_structure": "a calculated one from the Alexandria database"}, "ground_state": {"method": "r²SCAN", "program": "dft", "energy_above_hull_meV_per_atom": 32, "band_gap_eV": 0.36, "magnetic_order": "antiferromagnetic"}, "run_times": {"this_property": ["HSE06 single point with band energies (22 atoms, 18 k-points, bands at 10 k-points, spin-polarised): 77 s on 16 vCPUs (Intel Xeon)."]}}